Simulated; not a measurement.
{"fragment": "MoOCl2", "formula": "MoOCl2", "face": "Mo(110)", "about": "Part of a network of reactions for the thermal atomic layer deposition of Mo on itself. The slab was cut from the crystal at rev-vdW-DF2's lattice (a = 3.149 Å), and is 6.7 Å thick, with its lowest 50% of atoms held. In rev-vdW-DF2's tests of this slab with Cl, CO and an adatom, a finer k-mesh than the energies' moved an energy of adsorption by up to 0.03 eV (1.5%), a wider cell (where the site was the same) by 0.02 eV (0.8%), and more held layers by 0.02 eV (0.9%), where the percentages are of those energies' mean size. ", "method": "Plane-wave PAW DFT. rev-vdW-DF2 made the structures and vibrations, from starts that learned potentials proposed, and r²SCAN+rVV10, optB88-vdW and RPBE are single points on those structures. optB88-vdW is close kin to rev-vdW-DF2, so their agreement shows little, and RPBE has no dispersion, so it binds large fragments too weakly. A star marks what is adsorbed. Each fragment is alone in its cell on a clean face, where a film that grows is crowded and rough. Energies are electronic, with no zero-point energy unless they say so. The slab is Mo64, with its lowest 32 atoms held, in a cell of 1.12 nm² by 25 Å, with a dipole correction. Its k-mesh is 2×2 shifted for structures and 3×3 for energies, which are extrapolated from a Gaussian smearing of 0.2 eV. Each energy had a search for lower electronic states. rev-vdW-DF2's also tested for a magnet, and the other methods have spin only where it found one. Free molecules and solids were relaxed in rev-vdW-DF2 too, in cells and meshes of their own, and each method has one cutoff for them and the slab. Atoms count as bonded within 1.22 times the sum of their covalent radii plus 0.1 Å, and hollows of different stacking aren't told apart. Wavenumbers are with the slab held still, so by the reduced mass the stretch of a bond to one of its atoms is too low, by up to about half where that atom is much the lighter.", "search": "The learned potential PET-MAD relaxed 56 starts, which were made by docking it at random sites. It then tried 32 changes to the lowest. Another learned potential relaxed 96 more starts. DFT relaxed 5 of the proposed structures.", "known_errors": ["Against 9 binding energies of H, O and small molecules on Ru, Rh and Ir, derived from measurements, the mean absolute error was 0.33 eV (29% of the mean size) in rev-vdW-DF2, 0.49 (43%) in r²SCAN+rVV10, 0.33 (29%) in optB88-vdW and 0.29 (25%) in RPBE. In rev-vdW-DF2, all of them were too strong. RPBE's error is mostly that of NH₃ and two alkanes, which it binds too weakly or not at all. In rev-vdW-DF2, 7 differences between them of over 0.2 eV (0.61 on average) were 25% off, and 100% had the right sign. So rev-vdW-DF2 missed our pass mark (0.2 eV and 25%, with differences under 50% off and 85% right in sign). Trends between faces are barely tested. No measured case had a halogen, a precursor or a large ligand, or was on Mo or a compound.", "In all 26 whole reactions that were checked against tabulated enthalpies (of metal halides, carbonyls and RuO₄), all four methods put the way from the gaseous precursor to the film too far uphill, by a mean 1.6 to 1.9 eV a molecule (47% to 57% of the mean size). Their spread doesn't show this error, and how it's shared among the steps is unknown.", "A random 75 early fragments were searched again, about three times as hard and from another seed. In rev-vdW-DF2 that found a state over 0.1 eV lower (3% of a mean formation energy) in 6 of them, by at most 0.8 eV. The larger ones among them had had about 50 to 65 starts on PET-MAD, where later ones have 112."], "first_starts_that_became_something_else_on_PET-MAD": {"MoOCl* + Cl*": 41, "MoCl2* + O*": 2}, "adsorption_energy_eV": {"reaction": "MoOCl2(g) → MoOCl2*", "unpaired_electrons_in_the_gas": 2, "rev-vdW-DF2": -5.08, "r²SCAN+rVV10": -5.24, "optB88-vdW": -5.03, "RPBE": -3.32, "range": "1.92 eV, 41% of their mean size (0.21 eV without RPBE)", "signs": "agree"}, "formation_energy_eV": {"reaction": "Mo(solid) + 2 HCl(g) + H2O(g) → MoOCl2* + 2 H2(g)", "rev-vdW-DF2": -4.0, "r²SCAN+rVV10": -4.28, "optB88-vdW": -4.26, "RPBE": -2.75, "range": "1.53 eV, 40% of their mean size (0.28 eV without RPBE)", "signs": "agree"}, "desorption": {"about": "Whole, by detailed balance with an ideal gas, assuming that every collision sticks with no barrier, on 15 sites a nm². It may react sooner. The adsorbate's atoms vibrate harmonically on a rigid slab, with imaginary modes and those under 50 cm⁻¹ raised to that, which understates the entropy of what is loosely bound.", "°C": [200, 300, 400], "rev-vdW-DF2_zero_point_change_on_adsorbing_eV": 0.02, "free_energy_of_adsorption_at_10_Pa_eV": {"rev-vdW-DF2": [-3.61, -3.31, -3.02], "r²SCAN+rVV10": [-3.77, -3.48, -3.19], "optB88-vdW": [-3.56, -3.27, -2.98], "RPBE": [-1.85, -1.56, -1.27]}, "log10_rate_constant_per_s": {"rev-vdW-DF2": [-34.7, -25.4, -18.9], "r²SCAN+rVV10": [-36.4, -26.9, -20.2], "optB88-vdW": [-34.2, -25.0, -18.6], "RPBE": [-16.0, -10.0, -5.8], "range": [20.4, 16.9, 14.4], "range_without_RPBE": [2.2, 1.9, 1.6]}}, "in_rev-vdW-DF2": {"bonded": "Mo to 4 Mo; Cl to 1 Mo (×2); O to 3 Mo", "bonds_to_the_slab_Å": {"Mo1–Mo(s)": [2.46, 2.52, 2.89, 2.92], "Cl2–Mo(s)": [2.57], "Cl3–Mo(s)": [2.59], "O4–Mo(s)": [2.1, 2.12, 2.14]}, "own_bonds_Å": {"Mo1–Cl2": 2.36, "Mo1–Cl3": 2.54, "Mo1–O4": 2.12}, "bader_charge_e": -1.54, "bader_charges_e": {"Mo1": 0.73, "Cl2": -0.58, "Cl3": -0.59, "O4": -1.11}, "work_function_eV": {"clean": 4.84, "with_it": 4.83}, "d_band_centre_of_the_bonded_atoms_when_clean_eV": -0.21, "largest_move_of_a_slab_atom_Å": 0.21, "wavenumbers_cm-1": "57 67 86 123 130 166 201 223 312 357 414 456", "poses_and_their_eV_above_it_on_the_structures_mesh": [["Mo to 4 Mo; Cl to 1 Mo (×2); O to 3 Mo", 0.0], ["Mo to 4 Mo; Cl to 3 Mo; O to 3 Mo", 0.03], ["Mo to 4 Mo; Cl to 2 Mo; Cl to 3 Mo; O to 1 Mo", 0.4]], "structure_Å": "Mo1 0.00 0.00 1.91; Cl2 -1.98 1.00 2.72; Cl3 1.25 -2.11 2.59; O4 2.01 0.36 1.34; Mo(s) -1.00 -1.32 0.01; Mo(s) -1.97 1.27 0.16; Mo(s) 1.81 -1.42 0.16; Mo(s) 0.74 1.35 -0.01; Mo(s) 3.52 1.18 0.09"}, "doubts": ["Some of these results are doubtful; see the notes after them."], "notes_on_the_results": {"doubts": ["In DFT 2 of its 5 starts didn't stay whole, and the lowest of those became MoOCl* + Cl*, so this minimum may be a high and short-lived one, whose energy is no guide to how strongly the face binds it."]}, "run_times": ["a search for a fragment's poses with the learned potential PET-MAD (68 atoms): 163 s on 16 vCPUs (AMD EPYC).", "relaxations with a learned potential, and not DFT (68 atoms): 14 s on one shared H100.", "rev-vdW-DF2 relaxation of a slab, 6 runs (64 to 68 atoms): 29 to 162 s each on 16 vCPUs (AMD EPYC).", "rev-vdW-DF2 single point on a slab, with a search for lower electronic states, 4 runs (64 to 68 atoms): 20 to 281 s each on 16 vCPUs (AMD EPYC).", "r²SCAN+rVV10 single point on a slab, with a search for lower electronic states, 2 runs (64 to 68 atoms): 118 to 166 s each on 16 vCPUs (AMD EPYC).", "optB88-vdW single point on a slab, with a search for lower electronic states, 2 runs (64 to 68 atoms): 41 to 50 s each on 16 vCPUs (AMD EPYC).", "RPBE single point on a slab, with a search for lower electronic states, 2 runs (64 to 68 atoms): 45 to 57 s each on 16 vCPUs (AMD EPYC).", "rev-vdW-DF2 force constants of an adsorbate by finite differences in the DFT code (68 atoms): 249 s on 16 vCPUs (AMD EPYC)."]}